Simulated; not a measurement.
{"film": "amorphous In₂O₃", "defect": "an oxygen vacancy", "method": "Plane-wave PAW DFT in VASP 6.6.1, with the potentials In_d, Ga_d_GW, Zn, O and H, at 450 eV, in a periodic amorphous cell of about 72 metal atoms, made self-consistent at the one k-point (¼, ¼, ¼). Each run begins with a rough one in PBEsol, which in a charged cell gives a BRMIX warning, as it starts from neutral atoms. Every run is a single point at a structure that r²SCAN relaxed in our DFT code, in a cell that a learned potential had quenched. A defect's structure is a minimum from a search about one site. It needn't be the lowest there, nor its charge the stable one. The cell has one defect for about 100 O, and a uniform background cancels any charge. Its O are matched to the perfect film's by the least movement, which also names any vacant site, and a distance from the defect is from the nearest of that site and its H. The O K edge is the absorption of X-rays by one O's 1s electron, in the dipole approximation, as the mean of three polarisations. The cell is made self-consistent, without spin, with a whole 1s electron or half of one taken from that O and from the cell, in the meta-GGA r²SCAN or LAK. With that density held, the empty levels are found at four special k-points. A line's energy is its level, plus the cost in total energy of the whole hole in the same functional, plus one constant for each method, which puts crystalline ZnO's highest peak at 537.6 eV, the median of seven published spectra, which span 1.1 eV. Lines are Gaussians, 1 eV wide at half height, and there are no vibrations or excitations of a second electron. Everything is for 528 to 548 eV. The edge is where the cross-section first reaches 0.25 Mb, the mean energy is weighted by it, and a peak is a maximum that stands out by 3% of the highest. An initial-state shift is the depth of r²SCAN's 1s level with no hole, less the mean in the perfect cell. For that, the levels of the half of the atoms that lie furthest from the defect are aligned with the perfect cell's. The O is the hydroxyl's, or at a vacancy the one within 4 Å whose level the vacancy changes most, up or down. It's compared with the O at the same site of the perfect film. A film's spectrum would be the mean over all its O. In, Ga and Zn count as bonded to O within 2.65, 2.35 and 2.5 Å, and to H within 2.45, 2.2 and 2.25, and H to O within 1.3.", "film's_making": "The film is modelled by 7 cubic, periodic and stoichiometric cells of 180 atoms, with no surface and no hydrogen of their own. A learned potential cooled each from a melt, at 30 K/ps from 1,900 to 700 K, at no pressure. Most compositions were cooled more slowly, but those like this one then tend to crystallise. 5 more of this film's cells were dropped for beginning to crystallise. r²SCAN relaxed the cells to zero pressure, though a cube keeps a shear stress of about 1 GPa, and aged them: it put a vacancy (neutral, and +2) or a proton at each O, or a hydride beside each metal atom, relaxed, undid that and relaxed again, and kept any form that was over 0.04 eV lower with no O–O or metal–metal bond. A wider search can still find lower ones. A sputtered or ALD film isn't made so, and its structure may differ.", "known_errors": "At three sites in r²SCAN with a whole hole, a 3×3×3 mesh in place of the four k-points changed the cross-section by 1% on average, and moved the edge and peaks by at most 0.1 eV, though a faint peak can come or go. No larger cell was tried, and no second code has repeated a spectrum.", "lab_check": "Six measured peaks of crystalline β-Ga₂O₃, In₂O₃ and Mg(OH)₂ were compared with our nearest ones. On the scale that we had fixed beforehand, from the highest peaks of ZnO and MgO, r²SCAN's with a whole hole were 1.0 eV off on average, or 30% of the peaks' spacing, which misses our bar of 15%. That matched different peaks of MgO, so after seeing the spectra we set the scale here on ZnO alone. On it the miss is 0.5 eV (15%) with a whole hole in either functional, which is no fresh test. Half a hole does as well on the oxides, but gives no separate first peak in the hydroxide. The heights weren't checked, and we found no measured spectrum of a film like these or of a defect.", "series": "O K edges: oxygen vacancies in amorphous In₂O₃", "cell": {"name": "cell 4, site 104", "atoms_with_no_defect": "In72 O108", "side_Å": 13.44, "film's_density_g/cm³": 6.77}, "charge": "0", "metals_about_the_vacant_site_in_the_perfect_film": "In4", "atoms_within_4_Å_of_the_defect_or_described_below,_by_their_numbers_in_this_cell,_xyz_in_Å": "the vacant site: 0.00 0.00 0.00; In 48: 0.71 1.86 -0.01; In 25: 1.49 -1.04 -0.84; In 42: -2.31 -0.43 -0.08; O 176: 1.54 0.87 1.80; In 30: 0.41 -0.78 2.51; O 168: -1.49 -1.37 1.81; O 88: -1.71 -1.50 -1.86; O 144: -1.07 2.68 -0.80; O 99: -2.55 1.09 1.37; O 91: 1.74 -2.07 1.56; O 146: 1.41 -0.10 -2.79; O 82: 0.60 -2.96 -0.84; O 103: 3.48 -0.15 -0.52; O 126: -3.28 1.10 -1.29; O 162: 2.09 2.75 -1.34; O 92: 0.67 3.48 1.45; O 134: -0.35 0.66 3.89; In 28: 3.68 0.50 1.47; In 66: -2.06 2.26 -2.57", "about_this_form": ["In r²SCAN this form's highest filled level lies over the conduction edge or within 0.3 eV of it, so in a larger cell the band may take its electrons."], "O": "atom 168", "is": "the most changed O within 4 Å", "neighbours_(and_how_many_O_each_metal_has)": "In at 2.10 Å (5 O), In at 2.17 Å (5 O), In at 2.27 Å (5 O), In at 2.39 Å (6 O)", "from_the_defect_Å": 2.72, "in_the_perfect_film": "In at 2.10 Å (5 O), In at 2.12 Å (5 O), In at 2.30 Å (6 O), In at 2.30 Å (6 O)", "moved_from_there_Å": 0.12, "initial-state_shift_in_r²SCAN_eV": 0.55, "of_which_the_change_from_the_perfect_film_eV": 0.27, "absorption_in_the_perfect_film": {"cross-section_in_Mb_at_every_0.5_eV_from_528_eV": {"r²SCAN, whole hole": "0.00 0.00 0.00 0.00 0.01 0.04 0.10 0.24 0.43 0.70 1.08 1.20 0.96 0.70 0.59 0.55 0.61 0.65 0.66 0.72 0.73 0.70 0.64 0.58 0.50 0.43 0.41 0.41 0.39 0.35 0.33 0.36 0.37 0.34 0.30 0.28 0.30 0.32 0.34 0.37 0.39", "r²SCAN, half a hole": "0.00 0.00 0.00 0.01 0.03 0.08 0.17 0.28 0.43 0.72 1.07 1.23 1.10 0.88 0.69 0.65 0.70 0.75 0.83 0.88 0.92 0.87 0.80 0.73 0.62 0.58 0.56 0.53 0.47 0.41 0.43 0.46 0.42 0.37 0.33 0.33 0.35 0.37 0.39 0.42 0.42", "LAK, whole hole": "0.00 0.00 0.00 0.00 0.01 0.04 0.11 0.25 0.43 0.70 1.05 1.16 0.94 0.70 0.59 0.57 0.61 0.61 0.61 0.68 0.69 0.65 0.59 0.54 0.48 0.41 0.39 0.40 0.39 0.35 0.34 0.37 0.37 0.34 0.30 0.29 0.30 0.32 0.35 0.37 0.39"}, "peaks_in_eV_(and_Mb)": {"r²SCAN, whole hole": "533.4 (1.21), 537.9 (0.74), 543.8 (0.38)", "r²SCAN, half a hole": "533.5 (1.23), 538.0 (0.92), 543.4 (0.46)", "LAK, whole hole": "533.4 (1.17), 537.8 (0.70), 543.8 (0.38)"}, "edge_eV": {"r²SCAN, whole hole": 531.52, "r²SCAN, half a hole": 531.38, "LAK, whole hole": 531.51}, "mean_energy_eV": {"r²SCAN, whole hole": 538.19, "r²SCAN, half a hole": 538.3, "LAK, whole hole": 538.2}}, "absorption_with_the_defect": {"cross-section_in_Mb_at_every_0.5_eV_from_528_eV": {"r²SCAN, whole hole": "0.00 0.00 0.00 0.00 0.01 0.04 0.13 0.31 0.59 0.83 1.07 1.18 1.03 0.80 0.67 0.62 0.59 0.58 0.60 0.64 0.65 0.64 0.59 0.52 0.42 0.34 0.33 0.31 0.30 0.27 0.26 0.30 0.33 0.35 0.36 0.32 0.30 0.34 0.37 0.38 0.41", "r²SCAN, half a hole": "0.00 0.00 0.00 0.01 0.04 0.09 0.21 0.41 0.61 0.84 1.10 1.25 1.18 0.97 0.82 0.79 0.74 0.74 0.79 0.83 0.85 0.80 0.74 0.63 0.50 0.46 0.42 0.38 0.34 0.31 0.34 0.37 0.39 0.40 0.36 0.33 0.36 0.39 0.40 0.42 0.46", "LAK, whole hole": "0.00 0.00 0.00 0.00 0.01 0.05 0.14 0.32 0.58 0.80 1.03 1.14 1.01 0.81 0.68 0.62 0.57 0.54 0.56 0.60 0.62 0.60 0.55 0.50 0.41 0.34 0.32 0.31 0.29 0.27 0.27 0.30 0.33 0.35 0.36 0.32 0.31 0.34 0.37 0.38 0.41"}, "peaks_in_eV_(and_Mb)": {"r²SCAN, whole hole": "533.4 (1.18), 538.0 (0.65), 544.8 (0.36)", "r²SCAN, half a hole": "533.6 (1.26), 537.9 (0.86), 544.3 (0.41)", "LAK, whole hole": "533.4 (1.14), 538.0 (0.62), 544.8 (0.36)"}, "edge_eV": {"r²SCAN, whole hole": 531.36, "r²SCAN, half a hole": 531.12, "LAK, whole hole": 531.34}, "mean_energy_eV": {"r²SCAN, whole hole": 537.94, "r²SCAN, half a hole": 537.94, "LAK, whole hole": 537.96}}, "change_from_the_perfect_film_eV": {"edge": {"r²SCAN, whole hole": -0.16, "r²SCAN, half a hole": -0.26, "LAK, whole hole": -0.16}, "mean energy": {"r²SCAN, whole hole": -0.25, "r²SCAN, half a hole": -0.36, "LAK, whole hole": -0.24}}, "run_times": ["r²SCAN ground state, with core levels and field gradients, in VASP, 2 runs (179 to 180 atoms): 702 to 721 s each on 16 vCPUs (AMD EPYC).", "r²SCAN single point with a core hole, and its absorption at that density, in VASP, 2 runs (179 to 180 atoms): 1,349 to 1,560 s each on 16 vCPUs (AMD EPYC, Intel Xeon).", "r²SCAN single point with half a core hole, and its absorption at that density, in VASP, 2 runs (179 to 180 atoms): 1,767 to 2,611 s each on 16 vCPUs (AMD EPYC).", "LAK single point with a core hole, and its absorption at that density, in VASP, 2 runs (179 to 180 atoms): 2,235 to 2,739 s each on 16 vCPUs (AMD EPYC, Intel Xeon).", "LAK ground state, with core levels and field gradients, in VASP, 2 runs (179 to 180 atoms): 811 to 908 s each on 16 vCPUs (AMD EPYC)."]}